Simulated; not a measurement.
{"formula": "K2CoCl2F4", "space_group": "C2/m", "property": "magnetic ground state among collinear orders", "method": {"name": "r²SCAN+U (U = 2.3 eV on Co)", "program": "dft", "known_error": "On oxides and halides with a U in our tests, it told rightly whether a magnet has a net moment or is an antiferromagnet in 158 of 184, missed measured ordered moments by 0.3 μB on average, and gave an order to 10 of 11 that really have none. Its competing phases and elements may have used any of our builds. Put on one zero, their energies agreed within 0.13 meV per atom in nine of ten, but about one magnetic run in fifty ended in another state."}, "notes": ["The moments are spins alone, and a site's is that within a sphere whose radius is about 0.4 of its atom's shortest bond.", "In our tests on five chlorides and bromides, the gap in r²SCAN with a U was up to 1.5 eV too narrow. We have tested no fluoride, whose gap may be several eV too narrow.", "With a U, an order of the d orbitals can distort a crystal far more than it really does."], "caution": "Some of these results are doubtful; see the notes after them.", "structure": {"cell": {"a": 10.149, "b": 6.295, "c": 6.504, "beta": 126.89}, "sites": [["K", "4i", 0.2574, 0, 0.7915], ["Co", "2a", 0, 0, 0], ["Cl", "4i", 0.2729, 0, 0.3166], ["F", "8j", 0.0307, 0.2021, 0.8389]], "relaxed_in": "r²SCAN+U (U = 2.3 eV on Co)", "starting_structure": "a calculated one, made by putting other elements into a structure from the Materials Project or the Crystallography Open Database and relaxing it with the learned potential PET-OMat"}, "values": {"magnetic_order": "antiferromagnetic", "kind_of_order_is_decided_in_this_method": true, "net_moment_μB_per_formula_unit": 0.0, "site_moments_μB": {"Co": [1.05, -1.05], "Cl": [0.06, -0.06]}, "list_of_orders": [{"order": "the ground state's order (spins opposed in none of the Co–Co pairs at 5.97 Å, all at 6.19 Å and all at 6.50 Å)", "energy_meV_per_magnetic_atom": -0.6}, {"order": "spins opposed in half of the Co–Co pairs at 5.97 Å, half at 6.19 Å and none at 6.50 Å", "energy_meV_per_magnetic_atom": -0.5}, {"order": "spins opposed in all of the Co–Co pairs at 5.97 Å, none at 6.19 Å and all at 6.50 Å", "energy_meV_per_magnetic_atom": -0.4}, {"order": "spins opposed in all of the Co–Co pairs at 5.97 Å, all at 6.19 Å and none at 6.50 Å", "energy_meV_per_magnetic_atom": -0.2}, {"order": "parallel spins", "energy_meV_per_magnetic_atom": 0}]}, "ground_state": {"method": "r²SCAN+U", "program": "dft", "energy_above_hull_meV_per_atom": 129}, "notes_on_the_results": {"notes": ["By their coarse meshes of k-points, the list's energies can be several meV off.", "The lowest orders that were compared lie within 1 meV per magnetic atom of each other, so in this method the crystal would order only below about 10 K, if at all, unless other pairs of spins couple more strongly.", "The crystal's relaxation began in space group I4/mmm with 9 atoms in the primitive cell, and didn't keep that symmetry.", "Spins are parallel out to 5.97 Å, and opposed in all of the Co–Co pairs at 6.19 Å and in none at 6.30 Å. The spins form alternating (001) layers, 5.2 Å apart. In the usual tetragonal axes of the undistorted crystal, they are (101) layers.", "This is the lowest state found from 11 collinear starts. The list's distances and energies, per Co, are from rougher runs with fewer k-points, on the structure relaxed from parallel spins. With the full k-points, and relaxed only where that promised a gain, this state lies 0.5 meV per Co below parallel spins. Relaxing this order promised next to no gain, so its structure is the one to which the parallel start relaxed. The list leaves out further states, from −0.1 up.", "The electrons with a U may settle in several states, and this is the lowest that a search found in this cell. The orbitals with a U have less symmetry than the starting structure, and the atoms were free to follow. With parallel spins, the high-spin state, with moments of up to 3.3 μB, lies 82 meV per atom higher."]}}